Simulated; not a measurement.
{"formula": "SnSiS3", "space_group": "P2_1/c", "property": "Bader charges", "method": {"name": "r²SCAN+rVV10, with Bader's analysis of the density", "program": "our DFT code", "known_error": "In our tests on over 100 crystals, our DFT code's and VASP's mean charges of an element differed by 0.01 e in the median, and by about 0.3 e at most, in perchlorates, where our DFT code's match a calculation with all the electrons."}, "notes": ["Sites are numbered by element in the order of the structure's list, and are given only where an element's atoms differ by 0.05 e or more.", "A Bader charge is not an oxidation state: in a salt it's usually smaller, and in an alloy it also counts how the atoms share the space.", "Our own script averages the atoms' charges, and gives any maximum of the density on a bond between two like atoms of a non-metal or metalloid to those atoms.", "The values leave out spin–orbit coupling.", "The remaining notes are on the crystal's structure and ground state.", "The gap in r²SCAN+rVV10 is typically 20 to 30% too narrow, by our tests."], "structure": {"cell": {"a": 7.249, "b": 10.421, "c": 6.641, "beta": 105.9}, "sites": [["Sn", "4e", 0.134, 0.0671, 0.2861], ["Si", "4e", 0.3073, 0.7156, 0.4839], ["S", "4e", 0.0551, 0.6739, 0.9043], ["S", "4e", 0.2233, 0.5215, 0.4229], ["S", "4e", 0.4967, 0.7295, 0.7979]], "relaxed_in": "r²SCAN+rVV10", "starting_structure": "a calculated one from the Alexandria database"}, "values": {"mean_charges_e": {"Sn": 1.13, "Si": 2.68, "S": -1.27}, "charges_of_unlike_sites_e": {"S1": -1.25, "S2": -1.19, "S3": -1.37}, "mean_basin_volumes_Å3": {"Sn": 25.7, "Si": 5.8, "S": 29.7}}, "ground_state": {"method": "r²SCAN+rVV10", "program": "our DFT code", "energy_above_hull_meV_per_atom": 0, "magnetic_order": "none"}, "run_times": {"this_property": ["Our DFT code, r²SCAN+rVV10 single point with Bader charges (20 atoms, 90 k-points): 14 s on 16 vCPUs (AMD EPYC)."]}}